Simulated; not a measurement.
{"formula": "K4InPu3O12", "space_group": "P-1", "property": "magnetic ground state among collinear orders", "method": {"name": "r²SCAN+U (U = 1 eV on Pu)", "program": "dft", "known_error": "Our tests don't give its error for the magnetic order of a compound of Np or Pu, and it can choose the wrong order, or give one to a crystal that really has none."}, "notes": ["The moments are spins alone, and a site's is that within a sphere whose radius is about 0.4 of its atom's shortest bond.", "A label such as Pu1 counts that element's sites, in the structure's order.", "The values with spin–orbit coupling rest on a further run, with no atom moved and the spins started along c. All the others leave it out. A small change in an actinide's spin doesn't show that the coupling matters little.", "The crystal's structure is within 0.1 Å of space group C2/m.", "The moments on plutonium are the spins alone, without the orbital moment, which opposes the spin and is usually as large or larger. The real moments on plutonium, and their order, may be quite different, or they may vanish.", "With spin–orbit coupling a gap in r²SCAN+U is usually too narrow, so it needn't be nearer the real one than the gap without.", "With a U, an order of the f orbitals can distort a crystal far more than it really does."], "caution": "Some of these results are doubtful; see the notes after them.", "values": {"magnetic_order": "antiferromagnetic", "kind_of_order_is_decided_in_this_method": false, "net_moment_μB_per_formula_unit": 0.0, "site_moments_μB": {"Pu1": [2.04, -2.04], "Pu2": [2.77, -2.77], "Pu3": [2.01, -2.01], "O6": [0.07, -0.07], "O3": [0.09, -0.09], "O2": [0.08, -0.08], "O1": [0.11, -0.11], "O5": [0.06, -0.06], "O4": [0.11, -0.11]}, "with_spin_orbit": {"sizes_of_spin_moments_μB": {"Pu": {"from": 1.82, "to": 2.57}}}, "without_it_on_the_same_k_points": {"sizes_of_spin_moments_μB": {"Pu": {"from": 2.01, "to": 2.77}}}, "list_of_orders": [{"order": "the ground state's order (spins opposed in none of the Pu1–Pu3 pairs at 4.21 Å, none of the Pu1–Pu2 pairs at 4.23 Å and all of the Pu2–Pu3 pairs at 4.23 Å)", "energy_meV_per_magnetic_atom": -3.3}, {"order": "spins opposed in none of the Pu1–Pu3 pairs at 4.21 Å, all of the Pu1–Pu2 pairs at 4.23 Å and all of the Pu2–Pu3 pairs at 4.23 Å", "energy_meV_per_magnetic_atom": -2.0}, {"order": "spins opposed in half of the Pu1–Pu3 pairs at 4.21 Å, half of the Pu1–Pu2 pairs at 4.23 Å and all of the Pu2–Pu3 pairs at 4.23 Å", "energy_meV_per_magnetic_atom": -1.7}, {"order": "parallel spins", "energy_meV_per_magnetic_atom": 0}, {"order": "spins opposed in all of the Pu1–Pu3 pairs at 4.21 Å, all of the Pu1–Pu2 pairs at 4.23 Å and all of the Pu2–Pu3 pairs at 4.23 Å", "energy_meV_per_magnetic_atom": 1.7}]}, "structure": {"cell": {"a": 7.298, "b": 7.317, "c": 7.318, "alpha": 109.36, "beta": 109.61, "gamma": 109.33}, "sites": [["K", "1a", 0, 0, 0], ["K", "1e", 0.5, 0.5, 0], ["K", "1f", 0.5, 0, 0.5], ["K", "1g", 0, 0.5, 0.5], ["In", "1b", 0, 0, 0.5], ["Pu", "1c", 0, 0.5, 0], ["Pu", "1d", 0.5, 0, 0], ["Pu", "1h", 0.5, 0.5, 0.5], ["O", "2i", 0.0008, 0.7326, 0.236], ["O", "2i", 0.2454, 0.7575, 0.9898], ["O", "2i", 0.251, 0.5106, 0.2401], ["O", "2i", 0.2573, 0.2634, 0.4906], ["O", "2i", 0.2614, 0.0107, 0.7529], ["O", "2i", 0.4997, 0.2634, 0.2646]], "relaxed_in": "r²SCAN+U (U = 1 eV on Pu)", "starting_structure": "a calculated one from the Alexandria database"}, "ground_state": {"method": "r²SCAN+U", "program": "dft", "energy_above_hull_meV_per_atom": 51}, "notes_on_the_results": {"notes": ["By their coarse meshes of k-points, the list's energies can be several meV off.", "The crystal's relaxation began in space group Im-3m with 20 atoms in the primitive cell, and didn't keep that symmetry.", "The magnetic order is undecided, since the lowest states are too close to rank with confidence. One of them has a net moment of 1.0 μB per formula unit, and the values are for another. Spins are parallel out to 4.21 Å, and opposed in all of the Pu2–Pu3 pairs at 4.23 Å and in all of the Pu1–Pu2 pairs at 5.96 Å. The spins form alternating (−1 1 1) layers, 4.2 Å apart. In the usual cubic axes of the undistorted crystal, they are (100) layers. The pairs that O bridges at over 140° are Pu–O–Pu at 4.22 Å (175 to 180°), 1/3 opposed.", "This is the lowest state found from 21 collinear starts. The list's distances and energies, per Pu, are from rougher runs with fewer k-points, on the structure relaxed from parallel spins. With the two compared states relaxed and with the full k-points, this state lies 4.1 meV per Pu below parallel spins. The gap depends on the order: in r²SCAN+U and on the same k-points, another state, with a net moment of 1.0 μB per formula unit, has a gap that is 0.07 eV narrower. The list leaves out further states, from −1.1 up.", "The electrons with a U may settle in several states, and this is the lowest that a search found in this cell. The orbitals with a U have less symmetry than the starting structure, and the atoms were free to follow. A run that starts from free atoms' orbitals, with high parallel spins, ends instead in a metal. That lies 9 meV per atom above the lowest state that a search of the orbitals finds, with both on a starting guess that a learned potential had relaxed and DFT hadn't.", "The ground state's band edges weren't searched for again with spin–orbit coupling, so its gap with that may be too wide."]}}